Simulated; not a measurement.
{"formula": "Li3Tb2TmSe6", "space_group": "C2/m", "property": "band gap", "method": {"name": "HSE06, without phonons or spin–orbit coupling", "program": "our DFT code", "known_error": "In our tests on six semiconductors with 4f electrons in the core, HSE06's gap was narrower than the measured one, mostly an edge of absorption, by 0.35 eV on average and by up to 0.6."}, "notes": ["HSE06's band edges were sought on its k-mesh, at points where the ground state's bands lie at or near their edges, and where its own levels pointed to a narrower gap. So a place that symmetry doesn't fix is usually taken from those bands, and is only rough.", "Real 4f levels can lie within the gap, and absorb light below it.", "Coordinates of k are in the reciprocal axes of the conventional cell.", "The remaining notes are on the crystal's structure and ground state.", "Tb and Tm are calculated as trivalent, with their 4f electrons held in the core, so those moments and levels are left out. Their PAW files are pslibrary's, regenerated with an added f projector that was set by agreement with VASP.", "Tm's empty 4f level may really lie below the conduction band, and narrow the gap."], "structure": {"cell": {"a": 7.015, "b": 12.152, "c": 6.894, "beta": 109.82}, "sites": [["Li", "2a", 0, 0, 0], ["Li", "4g", 0, 0.3345, 0], ["Tb", "4h", 0, 0.1668, 0.5], ["Tm", "2d", 0, 0.5, 0.5], ["Se", "4i", 0.2546, 0, 0.7504], ["Se", "8j", 0.2481, 0.3356, 0.7512]], "relaxed_in": "r²SCAN", "starting_structure": "a calculated one from the Alexandria database"}, "values": {"band_gap_eV": 2.36, "gap_type": "indirect", "valence_top_at": "near k = (0.12, 0.15, −0.03)", "conduction_bottom_at": "zone-boundary point k = (0.5, 0.5, −0.5)", "least_direct_gap_eV": 2.96, "least_direct_gap_at": "near k = (0.01, 0.75, 0)"}, "ground_state": {"method": "r²SCAN", "program": "our DFT code", "energy_above_hull_meV_per_atom": 1, "band_gap_eV": 1.97, "magnetic_order_without_4f_moments": "none"}, "run_times": {"this_property": ["Our DFT code, HSE06 single point with band energies (12 atoms, 36 k-points, bands at 3 k-points): 62 s on 16 vCPUs (AMD EPYC)."]}}